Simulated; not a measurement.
{"formula": "La8PtZn2", "space_group": "C2/m", "property": "electric field gradients and quadrupole couplings", "method": {"name": "r²SCAN", "program": "dft", "known_error": "These runs use's own PAW data, which differ from the ground state's."}, "notes": ["The gradients are for atoms at rest. Vzz is the tensor's principal value of largest size. A coupling is the size of eQVzz/h, for the isotope's tabulated quadrupole moment Q (Stone, IAEA, INDC(NDS)-0833, 2021). A site's number counts its element's sites in the structure's order.", "Spin–orbit coupling is left out, which can move the gradients at and beside Pt. In our tests it moved some heavy elements' by next to nothing, and Bi's in Bi₂Se₃ by over half.", "We haven't compared a gradient at Pt with measurement, so the known error doesn't cover it."], "caution": "Some of these results are doubtful; see the notes after them.", "structure": {"cell": {"a": 18.699, "b": 5.331, "c": 6.892, "beta": 99.84}, "sites": [["La", "4i", 0.0888, 0, 0.4334], ["La", "4i", 0.1583, 0, 0.9489], ["La", "4i", 0.2978, 0, 0.6874], ["La", "4i", 0.4714, 0, 0.2158], ["Pt", "2a", 0, 0, 0], ["Zn", "4i", 0.3031, 0, 0.2508]], "relaxed_in": "r²SCAN", "starting_structure": "a calculated one from the Alexandria database"}, "values": {"sites": {"La1": {"Vzz_1e21_V_per_m2": -9.12, "asymmetry": 0.41, "isotope": "139La", "quadrupole_coupling_size_MHz": 45.4, "highest_NQR_line_MHz": 9.56}, "La2": {"Vzz_1e21_V_per_m2": 8.65, "asymmetry": 0.12, "isotope": "139La", "quadrupole_coupling_size_MHz": 43.1, "highest_NQR_line_MHz": 9.22}, "La3": {"Vzz_1e21_V_per_m2": 4.73, "asymmetry": 0.97, "isotope": "139La", "quadrupole_coupling_size_MHz": 23.6, "highest_NQR_line_MHz": 4.54}, "La4": {"Vzz_1e21_V_per_m2": 2.66, "asymmetry": 0.25, "isotope": "139La", "quadrupole_coupling_size_MHz": 13.2, "highest_NQR_line_MHz": 2.82}, "Pt": {"Vzz_1e21_V_per_m2": -4.91, "asymmetry": 0.93, "Vzz_axis": "towards a neighbouring La"}, "Zn": {"Vzz_1e21_V_per_m2": -2.78, "asymmetry": 0.26, "isotope": "67Zn", "quadrupole_coupling_size_MHz": 8.21, "highest_NQR_line_MHz": 2.43}}}, "ground_state": {"method": "r²SCAN", "program": "dft", "energy_above_hull_meV_per_atom": null, "magnetic_order": "none"}, "notes_on_the_results": {"notes": ["By Löwdin's projections in the DFT code, Pt's d orbitals hold 8.95 electrons, and dxy + dx²−y² − (dxz + dyz)/2 − dz² is 0.00, with z along the axis of Vzz. These counts move charge from anions to cations, so they compare only between sites with like neighbours, and to about 0.03 electron. A positive imbalance makes Vzz more positive, but uneven p orbitals, which aren't counted, often outweigh it.", "The gradient at Pt is what is left of large parts that cancel.", "At La1, La2, La3, La4 and Zn, a coarser mesh of k-points may change the gradient by up to a quarter, or by 0.04 × 10²¹ V/m² where it is small.", "Where the asymmetry is near 1, Vzz's sign and axis say little.", "The remaining notes are on the crystal's structure and ground state.", "We don't give the energy above the hull, which is in doubt."]}, "run_times": {"this_property": ["r²SCAN single point with electric field gradients (11 atoms, 576 k-points): 2.5 min on 4 vCPUs (Intel Xeon).", "r²SCAN single point with electric field gradients on a coarser k-mesh as a check (11 atoms, 288 k-points): 61 s on 4 vCPUs (Intel Xeon).", "r²SCAN single point (11 atoms, 288 k-points): 26 s on 16 vCPUs (AMD EPYC).", "Together these used 21 vCPU-minutes."]}}